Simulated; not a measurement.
{"formula": "Sc6AuP2Se3", "space_group": "C2/m", "property": "relaxed structure and formation energy", "method": {"name": "r²SCAN", "program": "our DFT code", "known_error": "On compounds other than oxides and halides in our tests, it missed measured formation enthalpies by 0.06 eV per atom and volumes by 1.6% on average. Its competing phases and elements may have used any of our builds. Put on one zero, their energies agreed within 0.13 meV per atom in nine of ten, but about one magnetic run in fifty ended in another state."}, "notes": ["A learned potential took the relaxation's first steps, and DFT finished it. No distortion of lower symmetry was looked for, except any that an order of spins or orbitals brings, so the crystal may be unstable against one.", "The values with spin–orbit coupling rest on a further run, with no atom moved. All the others leave it out. In our tests on six compounds, our DFT code and VASP differed by 0.01 eV per atom on average in the coupling's effect on the formation energy.", "The hull is built from a list of measured and predicted phases of these elements, in the same method. Most of those were relaxed by a learned potential and then loosely by DFT, which in a few left the potential's cell as it was.", "In our tests the cohesive energies of 22 transition metals missed by 0.4 eV per atom on average, and a compound carries its elements' errors in proportion.", "The states at the Fermi level are averaged over about 0.1 eV.", "A label such as Sc1 counts that element's sites, in the structure's order.", "Our list of phases has no other structure of this formula, so none was compared."], "values": {"formation_energy_eV_per_atom": -1.631, "energy_above_hull_meV_per_atom": 61, "cohesive_energy_eV_per_atom": 5.13, "band_gap_eV": 0.0, "states_at_fermi_level_per_eV_per_atom": 0.51, "unenhanced_sommerfeld_coefficient_mJ_per_K2_per_mol_of_atoms": 1.19, "density_g_per_cm3": 5.27, "volume_Å3_per_atom": 20.11, "magnetic_order": "none", "formation_energy_with_spin_orbit_eV_per_atom": -1.641, "band_gap_with_spin_orbit_eV": 0.0, "states_at_fermi_level_with_spin_orbit_per_eV_per_atom": 0.45, "dimensions_of_bonding": 3, "is_polar": false, "nearest_neighbours_Å": {"Sc–P": 2.61, "Sc–Se": 2.7, "Sc–Au": 2.73}, "neighbours": {"Sc1": "2 P at 2.63 Å, 3 Se (1 at 2.70 and 2 at 2.82 Å), 1 Au at 2.76 Å and 7 Sc (1 at 3.64, 4 at 3.74 and 2 at 3.79 Å)", "Sc2": "3 P (1 at 2.61 and 2 at 2.63 Å), 3 Se (2 at 2.80 and 1 at 2.83 Å) and 9 Sc at 3.58 to 3.79 Å [ScP₃Se₃ octahedron, angles 85 to 94°]", "Sc3": "1 P at 2.63 Å, 3 Se (2 at 2.71 and 1 at 2.81 Å) and 2 Au at 2.73 Å [ScPSe₃, with angles of 88, 89, 92 and 180°]", "Au": "6 Sc (4 at 2.73 and 2 at 2.76 Å) [octahedron, angles 86 to 94°]", "P": "6 Sc (1 at 2.61 and 5 at 2.63 Å)", "Se1": "6 Sc (4 at 2.71 and 2 at 2.83 Å)", "Se2": "6 Sc at 2.70 to 2.82 Å"}, "shortest_distances_of_other_pairs_Å": {"Au–Au": 3.79}, "lowest_mixture_of_other_formulas": [{"formula": "Sc2PSe", "space_group": "P6_3/mmc", "share_of_atoms": 0.583, "formation_energy_eV_per_atom": -1.861, "structure_is_by_analogy": true}, {"formula": "Sc6PSe5", "space_group": "C2/m", "share_of_atoms": 0.25, "formation_energy_eV_per_atom": -1.851, "structure_is_from": "Alexandria"}, {"formula": "ScAu", "space_group": "Cmcm", "share_of_atoms": 0.167, "formation_energy_eV_per_atom": -0.86, "structure_is_by_analogy": true}], "energy_above_that_mixture_meV_per_atom": 61}, "structure": {"cell": {"a": 16.786, "b": 3.795, "c": 7.787, "beta": 103.37}, "sites": [["Sc", "4i", 0.1689, 0, 0.1021], ["Sc", "4i", 0.1732, 0, 0.572], ["Sc", "4i", 0.4938, 0, 0.7445], ["Au", "2a", 0, 0, 0], ["P", "4i", 0.3326, 0, 0.6639], ["Se", "2c", 0, 0, 0.5], ["Se", "4i", 0.3339, 0, 0.1672]], "relaxed_in": "r²SCAN", "before_relaxation": {"source": "a calculated one from the Alexandria database", "space_group": "C2/m", "cell": {"a": 16.786, "b": 3.804, "c": 7.803, "beta": 103.22}, "sites": [["Sc", "4i", 0.1708, 0, 0.105], ["Sc", "4i", 0.1732, 0, 0.5722], ["Sc", "4i", 0.4931, 0, 0.7408], ["Au", "2a", 0, 0, 0], ["P", "4i", 0.3326, 0, 0.6636], ["Se", "2c", 0, 0, 0.5], ["Se", "4i", 0.3351, 0, 0.1665]]}}, "notes_on_the_results": {"notes": ["Through its 2 P and 3 Se, Sc1 shares edges with 8 Sc, and corners with 9 Sc (Sc–P/Se–Sc 90 to 177°). Through its 3 P and 3 Se, Sc2 shares edges with 12 Sc, and corners with 6 Sc (Sc–P/Se–Sc 177 to 180°). Through its 1 P and 3 Se, Sc3 shares edges with 5 Sc, and corners with 10 Sc (Sc–P/Se–Sc 89 to 180°). That count leaves out Au.", "The formation energy is relative to hcp Sc (ferromagnetic in r²SCAN, unlike the real metal; the moments lower that metal by about 40 meV per Sc atom), fcc Au, black P (measured enthalpies usually start from red P or else from white P, which lies higher) and trigonal Se.", "The ScAu in the mixture lies 5 meV per atom below a measured form, which is in space group Pm-3m (COD 1510291).", "No lower state came from starting with parallel or opposed spins."]}, "run_times": {"relaxation_and_ground_state": ["The learned potential PET-MAD, first guess at the structure, which DFT may not use (12 atoms): 16 s on 4 vCPUs (Intel Xeon).", "Our DFT code, r²SCAN single point, 4 runs (12 atoms): from 11 s (36 k-points, spin-polarised) to 21 s (192 k-points, light settings) on 4 vCPUs (AMD EPYC), summing to 67 s.", "Our DFT code, r²SCAN single point, 9 runs: from 9 s (12 atoms, 392 k-points) to 36 s (24 atoms, 96 k-points, spin-polarised, light settings) on 16 vCPUs, summing to 2.5 min.", "Our DFT code, r²SCAN relaxation, 2 runs (12 atoms): 15 s (160 k-points, 5 steps) and 24 s (392 k-points, 4 steps) on 16 vCPUs (AMD EPYC).", "Our DFT code, r²SCAN single point with band energies (12 atoms, 192 k-points, bands at 282 k-points): 15 s on 16 vCPUs (AMD EPYC).", "Our DFT code, r²SCAN single point with density of states (12 atoms, 96 k-points, 768-point k-mesh for the density of states): 16 s on 16 vCPUs (AMD EPYC).", "Our DFT code, r²SCAN+SOC single point with density of states (12 atoms, 96 k-points, 768-point k-mesh for the density of states): 58 s on 16 vCPUs (AMD EPYC).", "Together these used 80 vCPU-minutes."]}}